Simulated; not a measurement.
{"formula": "Sr3Al2TaO9", "space_group": "P-3m1", "property": "magnetic ground state among collinear orders", "method": {"name": "r²SCAN", "program": "dft", "known_error": "On oxides and halides that come out as metals without a U in our tests, it told rightly whether a magnet has a net moment or is an antiferromagnet in 25 of 44, and gave moments to 32 of 38 that have no magnetic order. Its competing phases and elements may have used any of our builds. Put on one zero, their energies agreed within 0.13 meV per atom in nine of ten, but about one magnetic run in fifty ended in another state."}, "notes": ["The moments are spins alone, and a site's is that within a sphere whose radius is about 0.4 of its atom's shortest bond.", "A label such as O1 counts that element's sites, in the structure's order.", "The values with spin–orbit coupling rest on a further run, with no atom moved and the spins started along c. All the others leave it out.", "r²SCAN can give a metal moments that are too large, or that the real one lacks, and can choose the wrong order."], "caution": "Some of these results are doubtful; see the notes after them.", "values": {"magnetic_order": "antiferromagnetic", "kind_of_order_is_decided_in_this_method": false, "net_moment_μB_per_formula_unit": 0.0, "site_moments_μB": {"O1": [0.23, -0.23]}, "with_spin_orbit": {"sizes_of_spin_moments_μB": {"O": {"from": 0.03, "to": 0.23}}}, "without_it_on_the_same_k_points": {"sizes_of_spin_moments_μB": {"O": {"from": 0.03, "to": 0.23}}}, "list_of_orders": [{"order": "parallel spins", "energy_meV_per_magnetic_atom": 0}, {"order": "the ground state's order (spins opposed in all of the O1–O1 pairs at 6.73 Å)", "energy_meV_per_magnetic_atom": 2.8}, {"order": "no moments", "energy_meV_per_magnetic_atom": 21}]}, "structure": {"cell": {"a": 5.453, "c": 6.727}, "sites": [["Sr", "1a", 0, 0, 0], ["Sr", "2d", "1/3", "2/3", 0.3227], ["Al", "2d", "1/3", "2/3", 0.8384], ["Ta", "1b", 0, 0, 0.5], ["O", "3e", 0.5, 0, 0], ["O", "6i", 0.1699, 0.8301, 0.6708]], "relaxed_in": "r²SCAN", "starting_structure": "a calculated one from the Alexandria database"}, "ground_state": {"method": "r²SCAN", "program": "dft", "energy_above_hull_meV_per_atom": 37}, "notes_on_the_results": {"notes": ["By their coarse meshes of k-points, the list's energies can be several meV off.", "The magnetic order is undecided, since the lowest states are too close to rank with confidence. One of them has a net moment of 1.0 μB per formula unit, and the values are for another. Spins are parallel out to 5.45 Å, and opposed in all of the O1–O1 pairs at 6.73 Å and in none at 7.21 Å. The spins form alternating (001) layers, 6.7 Å apart.", "This is the lowest state found from seven collinear starts. The list's distances and energies, per magnetic atom, are from rougher runs with fewer k-points, on the structure relaxed from parallel spins. With the full k-points, and relaxed only where that promised a gain, this state lies 1.4 meV per magnetic atom below parallel spins. Relaxing this order promised next to no gain, so its structure is the one to which the parallel start relaxed. The atoms that count as magnetic here are 1/3 of the O.", "The ground state's Fermi level lies about 0.3 eV below a gap of about 4.1 eV, with 2 holes between them for every 30 atoms. The crystal's carriers and moments are those of holes in its anions' p bands. A functional without exact exchange spreads such holes too far, and so can a hybrid on the same symmetric structure. A real crystal would probably trap them, on single anions or in bonds between two, and not be a magnetic metal."]}}